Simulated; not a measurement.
{"formula": "SrGa2As2O7", "space_group": "R32", "property": "orbital make-up of the electronic states", "method": {"name": "r²SCAN, with Löwdin's projections of the states", "program": "our DFT code", "known_error": "In our tests on 61 crystals, our DFT code and VASP agreed within 0.05 eV on a centre and 1 point on a share nine times in ten, but another choice of orbitals often changes a share by 10 to 60% of itself, and typically moves a centre by 0.1 eV, or by 0.3 for an early metal's d and 0.7 for a metal's p."}, "notes": ["Our DFT code projects the states on free atoms' orbitals, made orthogonal by Löwdin's method, and our own script averages over energy, so counts and shares are approximate.", "A shell's centre is the mean energy of the middle 80% of its filled states, over all its element's atoms, and its marks are the means around their 10% and 90% points. Its count includes its share of the bonds, so a formally empty shell has one too.", "What a shell has below the lowest energy that is counted, as in the 2s bands of N, O and F, is left out, so its count can be short.", "Energies are from the valence-band top, and states are counted down to −12 eV, or −17 for Ga 4s and As 4s. A shell may have gaps between its marks, so its centre is a mean and needn't be a level. Weight in a distant band can pull a mark far out, and the centre too.", "The shares of the highest filled and the lowest empty state are means over any states that are degenerate with them. Those within 0.3 eV can differ, since a flatter band nearby can outweigh that state.", "The rest of the states lies in shells that aren't named, such as most elements' outer s, or in no orbital, as between the atoms. Most metals' empty p shells aren't projected on, so their neighbours' counts and shares take in part of that weight.", "The empty d shell of Sr is projected on for the shares, and not for the counts.", "The d shell of Sr is wide enough to take in part of the neighbours' states, so its weight in the filled states can be too high.", "The remaining notes are on the crystal's structure and ground state.", "The gap in r²SCAN is typically 20 to 30% too narrow, by our tests."], "values": {"filled_shells": {"Ga 4s": {"electrons_per_atom": 0.5, "centre_eV": -6.1, "lower_mark_eV": -8.3, "upper_mark_eV": -4.0}, "Ga 4p": {"electrons_per_atom": 0.8, "centre_eV": -3.67, "lower_mark_eV": -6.0, "upper_mark_eV": -1.6}, "As 4s": {"electrons_per_atom": 1.3, "centre_eV": -6.62, "lower_mark_eV": -9.6, "upper_mark_eV": -0.2}, "As 4p": {"electrons_per_atom": 1.7, "centre_eV": -3.5, "lower_mark_eV": -5.5, "upper_mark_eV": -0.2}, "O 2p": {"electrons_per_atom": 5.0, "centre_eV": -2.74, "lower_mark_eV": -5.9, "upper_mark_eV": -0.6}}, "shares_within_0.3_eV_of_the_valence_band_top_percent": {"O 2p": 64, "As 4p": 17, "As 4s": 14, "Sr 4d": 1, "the rest": 2}, "shares_within_0.3_eV_of_the_conduction_band_bottom_percent": {"As 4p": 42, "O 2p": 19, "Ga 4s": 8, "Sr 4d": 8, "Ga 4p": 5, "As 4s": 1, "the rest": 18}, "shares_of_the_highest_filled_state_percent": {"O 2p": 60, "As 4s": 19, "As 4p": 17, "Ga 4p": 1, "the rest": 2}, "shares_of_the_lowest_empty_state_percent": {"As 4p": 44, "O 2p": 17, "Sr 4d": 9, "Ga 4s": 7, "Ga 4p": 5, "the rest": 17}}, "structure": {"cell": {"a": 5.26, "c": 24.33}, "sites": [["Sr", "3a", 0, 0, 0], ["Ga", "6c", 0, 0, 0.4275], ["As", "6c", 0, 0, 0.231], ["O", "3b", 0, 0, 0.5], ["O", "18f", 0.0209, 0.4006, 0.9353]], "relaxed_in": "r²SCAN", "starting_structure": "a calculated one from the Open Quantum Materials Database"}, "ground_state": {"method": "r²SCAN", "program": "our DFT code", "energy_above_hull_meV_per_atom": 10, "magnetic_order": "none"}, "run_times": {"this_property": ["Our DFT code, r²SCAN single point with density of states, 2 runs (12 atoms, 6×6×6 k-mesh, 13×13×13 k-mesh for the density of states): 29 to 31 s each on 16 vCPUs (AMD EPYC).", "Of these, the runs added for the analysis of the shells (methods run: r²SCAN) used 7.7 vCPU-minutes.", "Of these, the runs added for the analysis of the band edges (methods run: r²SCAN) used 8.3 vCPU-minutes.", "A calculation may also rest on runs that weren't added for it."]}}